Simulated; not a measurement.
{"formula": "Y2ZrO5", "space_group": "Pnma", "property": "shifts of the vibrations at Γ with pressure", "method": {"name": "harmonic modes at Γ, from force constants by perturbation theory in r²SCAN, in cells with 2% less and more volume, with the shape and atoms relaxed", "program": "The DFT code, with our own scripts for the modes and their slopes", "known_error": "In our tests on 14 insulators without moments, half of 62 measured slopes, all under 10 cm⁻¹ per GPa, were met within 0.4, and nine in ten within 1.1."}, "notes": ["A Grüneisen parameter is −d ln ν/d ln V, and a slope is that times the frequency over the bulk modulus, both at zero pressure and 0 K.", "In our tests, two codes' Grüneisen parameters differed by up to 0.15 for lines above 170 cm⁻¹, and mostly by up to 0.4 for those from 90 to 150, and none under 90 was compared. For a line near 90 cm⁻¹ that pressure softens fast, they were −5.9 and −4.4.", "Polar modes are taken at their transverse frequencies.", "The remaining notes are on the crystal's structure and ground state.", "The gap in r²SCAN is typically 20 to 30% too narrow, by our tests."], "values": {"highest_mode_slope_cm-1_per_GPa": 3.3, "highest_mode_gruneisen_parameter": 0.94, "least_gruneisen_parameter_of_modes_from_50_cm-1": 0.4, "modes": [{"frequency_cm-1": 76, "symmetry": "B1g", "allowed_in": "Raman", "gruneisen_parameter": 6.5, "slope_cm-1_per_GPa": 2.7, "kinetic_energy_and_motion": "Y 92%"}, {"frequency_cm-1": 91, "symmetry": "Au", "allowed_in": "neither Raman nor infrared", "gruneisen_parameter": 4.4, "slope_cm-1_per_GPa": 2.1, "kinetic_energy_and_motion": "Y 96%"}, {"frequency_cm-1": 105, "symmetry": "B3g", "allowed_in": "Raman", "gruneisen_parameter": 3.0, "slope_cm-1_per_GPa": 1.7, "kinetic_energy_and_motion": "Y 93%"}, {"frequency_cm-1": 116, "symmetry": "Ag", "allowed_in": "Raman", "gruneisen_parameter": 1.3, "slope_cm-1_per_GPa": 0.8, "kinetic_energy_and_motion": "Y 88%"}, {"frequency_cm-1": 129, "symmetry": "Au", "allowed_in": "neither Raman nor infrared", "gruneisen_parameter": 1.6, "slope_cm-1_per_GPa": 1.1, "kinetic_energy_and_motion": "Zr 56%, Y 36%"}, {"frequency_cm-1": 138, "symmetry": "B1g", "allowed_in": "Raman", "gruneisen_parameter": 3.4, "slope_cm-1_per_GPa": 2.5, "kinetic_energy_and_motion": "Y 94%"}, {"frequency_cm-1": 141, "symmetry": "B1u", "allowed_in": "infrared", "gruneisen_parameter": 1.3, "slope_cm-1_per_GPa": 1.0, "kinetic_energy_and_motion": "Y 60%, Zr 33%"}, {"frequency_cm-1": 145, "symmetry": "B3u", "allowed_in": "infrared", "gruneisen_parameter": 1.3, "slope_cm-1_per_GPa": 1.1, "kinetic_energy_and_motion": "Zr 66%, Y 19%"}, {"frequency_cm-1": 146, "symmetry": "B2u", "allowed_in": "infrared", "gruneisen_parameter": 2.4, "slope_cm-1_per_GPa": 1.9, "kinetic_energy_and_motion": "Y 84%"}, {"frequency_cm-1": 146, "symmetry": "Au", "allowed_in": "neither Raman nor infrared", "gruneisen_parameter": 2.2, "slope_cm-1_per_GPa": 1.7, "kinetic_energy_and_motion": "Y 92%"}, {"frequency_cm-1": 155, "symmetry": "B2u", "allowed_in": "infrared", "gruneisen_parameter": 2.1, "slope_cm-1_per_GPa": 1.7, "kinetic_energy_and_motion": "Y 63%, Zr 33%"}, {"frequency_cm-1": 158, "symmetry": "B2g", "allowed_in": "Raman", "gruneisen_parameter": 1.1, "slope_cm-1_per_GPa": 0.9, "kinetic_energy_and_motion": "Zr 69%, Y 19%"}, {"frequency_cm-1": 163, "symmetry": "B3g", "allowed_in": "Raman", "gruneisen_parameter": 0.4, "slope_cm-1_per_GPa": 0.4, "kinetic_energy_and_motion": "Y 77%"}, {"frequency_cm-1": 172, "symmetry": "Au", "allowed_in": "neither Raman nor infrared", "gruneisen_parameter": 2.31, "slope_cm-1_per_GPa": 2.1, "kinetic_energy_and_motion": "Y 64%, Zr 31%"}, {"frequency_cm-1": 176, "symmetry": "Ag", "allowed_in": "Raman", "gruneisen_parameter": 1.73, "slope_cm-1_per_GPa": 1.6, "kinetic_energy_and_motion": "Zr 87%"}, {"frequency_cm-1": 189, "symmetry": "B2g", "allowed_in": "Raman", "gruneisen_parameter": 1.9, "slope_cm-1_per_GPa": 1.9, "kinetic_energy_and_motion": "Zr 86%"}, {"frequency_cm-1": 199, "symmetry": "Ag", "allowed_in": "Raman", "gruneisen_parameter": 1.67, "slope_cm-1_per_GPa": 1.8, "kinetic_energy_and_motion": "Zr 77%, Y 18%"}, {"frequency_cm-1": 199, "symmetry": "B1g", "allowed_in": "Raman", "gruneisen_parameter": 2.13, "slope_cm-1_per_GPa": 2.3, "kinetic_energy_and_motion": "Y 99%"}, {"frequency_cm-1": 205, "symmetry": "B2g", "allowed_in": "Raman", "gruneisen_parameter": 1.09, "slope_cm-1_per_GPa": 1.2, "kinetic_energy_and_motion": "Y 71%, O 23%"}, {"frequency_cm-1": 205, "symmetry": "B1u", "allowed_in": "infrared", "gruneisen_parameter": 2.37, "slope_cm-1_per_GPa": 2.6, "kinetic_energy_and_motion": "Y 59%, Zr 34%"}, {"frequency_cm-1": 206, "symmetry": "B3g", "allowed_in": "Raman", "gruneisen_parameter": 2.34, "slope_cm-1_per_GPa": 2.6, "kinetic_energy_and_motion": "Y 79%"}, {"frequency_cm-1": 219, "symmetry": "B1u", "allowed_in": "infrared", "gruneisen_parameter": 1.62, "slope_cm-1_per_GPa": 1.9, "kinetic_energy_and_motion": "Zr 44%, Y 37%, O 20%"}, {"frequency_cm-1": 225, "symmetry": "Ag", "allowed_in": "Raman", "gruneisen_parameter": 1.84, "slope_cm-1_per_GPa": 2.2, "kinetic_energy_and_motion": "Y 91%"}, {"frequency_cm-1": 227, "symmetry": "B3u", "allowed_in": "infrared", "gruneisen_parameter": 1.16, "slope_cm-1_per_GPa": 1.4, "kinetic_energy_and_motion": "O 49%, Y 39%"}, {"frequency_cm-1": 237, "symmetry": "B2u", "allowed_in": "infrared", "gruneisen_parameter": 1.8, "slope_cm-1_per_GPa": 2.3, "kinetic_energy_and_motion": "Y 91%"}, {"frequency_cm-1": 242, "symmetry": "B3u", "allowed_in": "infrared", "gruneisen_parameter": 2.46, "slope_cm-1_per_GPa": 3.2, "kinetic_energy_and_motion": "Y 58%, Zr 25%, O 18%"}, {"frequency_cm-1": 244, "symmetry": "B1g", "allowed_in": "Raman", "gruneisen_parameter": 1.58, "slope_cm-1_per_GPa": 2.1, "kinetic_energy_and_motion": "O 85%"}, {"frequency_cm-1": 244, "symmetry": "Au", "allowed_in": "neither Raman nor infrared", "gruneisen_parameter": 1.68, "slope_cm-1_per_GPa": 2.2, "kinetic_energy_and_motion": "O 92%"}, {"frequency_cm-1": 249, "symmetry": "B2g", "allowed_in": "Raman", "gruneisen_parameter": 1.98, "slope_cm-1_per_GPa": 2.7, "kinetic_energy_and_motion": "Y 87%"}, {"frequency_cm-1": 256, "symmetry": "Ag", "allowed_in": "Raman", "gruneisen_parameter": 1.5, "slope_cm-1_per_GPa": 2.1, "kinetic_energy_and_motion": "Y 73%, Zr 22%"}, {"frequency_cm-1": 259, "symmetry": "B3g", "allowed_in": "Raman", "gruneisen_parameter": 2.17, "slope_cm-1_per_GPa": 3.0, "kinetic_energy_and_motion": "O 76%, Y 20%"}, {"frequency_cm-1": 265, "symmetry": "B1u", "allowed_in": "infrared", "gruneisen_parameter": 1.6, "slope_cm-1_per_GPa": 2.3, "kinetic_energy_and_motion": "Y 80%"}, {"frequency_cm-1": 278, "symmetry": "B1g", "allowed_in": "Raman", "gruneisen_parameter": 1.35, "slope_cm-1_per_GPa": 2.0, "kinetic_energy_and_motion": "Zr 75%, O 25%"}, {"frequency_cm-1": 280, "symmetry": "B2u", "allowed_in": "infrared", "gruneisen_parameter": 1.92, "slope_cm-1_per_GPa": 2.9, "kinetic_energy_and_motion": "O 88%"}, {"frequency_cm-1": 284, "symmetry": "B3u", "allowed_in": "infrared", "gruneisen_parameter": 1.85, "slope_cm-1_per_GPa": 2.8, "kinetic_energy_and_motion": "Y 50%, O 35%, Zr 15%"}, {"frequency_cm-1": 285, "symmetry": "B3g", "allowed_in": "Raman", "gruneisen_parameter": 1.57, "slope_cm-1_per_GPa": 2.4, "kinetic_energy_and_motion": "O 63%, Y 21%, Zr 17%"}, {"frequency_cm-1": 291, "symmetry": "Ag", "allowed_in": "Raman", "gruneisen_parameter": 1.57, "slope_cm-1_per_GPa": 2.5, "kinetic_energy_and_motion": "O 82%, Y 16%"}, {"frequency_cm-1": 292, "symmetry": "B1u", "allowed_in": "infrared", "gruneisen_parameter": 2.04, "slope_cm-1_per_GPa": 3.2, "kinetic_energy_and_motion": "O 80%, Zr 16%"}, {"frequency_cm-1": 292, "symmetry": "B2g", "allowed_in": "Raman", "gruneisen_parameter": 1.75, "slope_cm-1_per_GPa": 2.8, "kinetic_energy_and_motion": "Y 53%, O 34%"}, {"frequency_cm-1": 304, "symmetry": "B2g", "allowed_in": "Raman", "gruneisen_parameter": 1.72, "slope_cm-1_per_GPa": 2.8, "kinetic_energy_and_motion": "O 60%, Y 27%"}, {"frequency_cm-1": 309, "symmetry": "B3u", "allowed_in": "infrared", "gruneisen_parameter": 2.44, "slope_cm-1_per_GPa": 4.1, "kinetic_energy_and_motion": "O 77%, Zr 18%"}, {"frequency_cm-1": 313, "symmetry": "B2u", "allowed_in": "infrared", "gruneisen_parameter": 2.47, "slope_cm-1_per_GPa": 4.2, "kinetic_energy_and_motion": "O 87%"}, {"frequency_cm-1": 317, "symmetry": "B3u", "allowed_in": "infrared", "gruneisen_parameter": 1.59, "slope_cm-1_per_GPa": 2.7, "kinetic_energy_and_motion": "Y 61%, O 20%, Zr 19%"}, {"frequency_cm-1": 324, "symmetry": "Ag", "allowed_in": "Raman", "gruneisen_parameter": 2.15, "slope_cm-1_per_GPa": 3.8, "kinetic_energy_and_motion": "O 96%"}, {"frequency_cm-1": 331, "symmetry": "Au", "allowed_in": "neither Raman nor infrared", "gruneisen_parameter": 2.57, "slope_cm-1_per_GPa": 4.6, "kinetic_energy_and_motion": "O 95%"}, {"frequency_cm-1": 336, "symmetry": "B2g", "allowed_in": "Raman", "gruneisen_parameter": 1.94, "slope_cm-1_per_GPa": 3.5, "kinetic_energy_and_motion": "O 89%"}, {"frequency_cm-1": 340, "symmetry": "Ag", "allowed_in": "Raman", "gruneisen_parameter": 2.2, "slope_cm-1_per_GPa": 4.0, "kinetic_energy_and_motion": "O 94%; stretches Zr–O"}, {"frequency_cm-1": 341, "symmetry": "B3g", "allowed_in": "Raman", "gruneisen_parameter": 1.77, "slope_cm-1_per_GPa": 3.3, "kinetic_energy_and_motion": "O 70%, Zr 23%"}, {"frequency_cm-1": 343, "symmetry": "B1g", "allowed_in": "Raman", "gruneisen_parameter": 1.77, "slope_cm-1_per_GPa": 3.3, "kinetic_energy_and_motion": "O 96%"}, {"frequency_cm-1": 343, "symmetry": "B3u", "allowed_in": "infrared", "gruneisen_parameter": 1.9, "slope_cm-1_per_GPa": 3.5, "kinetic_energy_and_motion": "O 96%"}, {"frequency_cm-1": 345, "symmetry": "B1u", "allowed_in": "infrared", "gruneisen_parameter": 1.29, "slope_cm-1_per_GPa": 2.4, "kinetic_energy_and_motion": "O 92%"}, {"frequency_cm-1": 348, "symmetry": "Au", "allowed_in": "neither Raman nor infrared", "gruneisen_parameter": 1.87, "slope_cm-1_per_GPa": 3.5, "kinetic_energy_and_motion": "O 95%"}, {"frequency_cm-1": 355, "symmetry": "B1u", "allowed_in": "infrared", "gruneisen_parameter": 1.85, "slope_cm-1_per_GPa": 3.5, "kinetic_energy_and_motion": "O 92%; stretches Zr–O"}, {"frequency_cm-1": 360, "symmetry": "B2u", "allowed_in": "infrared", "gruneisen_parameter": 1.97, "slope_cm-1_per_GPa": 3.8, "kinetic_energy_and_motion": "O 98%"}, {"frequency_cm-1": 360, "symmetry": "B2g", "allowed_in": "Raman", "gruneisen_parameter": 1.31, "slope_cm-1_per_GPa": 2.5, "kinetic_energy_and_motion": "O 96%; stretches Zr–O"}, {"frequency_cm-1": 375, "symmetry": "B3g", "allowed_in": "Raman", "gruneisen_parameter": 1.03, "slope_cm-1_per_GPa": 2.1, "kinetic_energy_and_motion": "O 80%, Zr 19%"}, {"frequency_cm-1": 387, "symmetry": "B1u", "allowed_in": "infrared", "gruneisen_parameter": 1.91, "slope_cm-1_per_GPa": 4.0, "kinetic_energy_and_motion": "O 98%"}, {"frequency_cm-1": 388, "symmetry": "B2u", "allowed_in": "infrared", "gruneisen_parameter": 1.45, "slope_cm-1_per_GPa": 3.0, "kinetic_energy_and_motion": "O 99%"}, {"frequency_cm-1": 392, "symmetry": "B3u", "allowed_in": "infrared", "gruneisen_parameter": 1.74, "slope_cm-1_per_GPa": 3.7, "kinetic_energy_and_motion": "O 90%"}, {"frequency_cm-1": 397, "symmetry": "Ag", "allowed_in": "Raman", "gruneisen_parameter": 1.07, "slope_cm-1_per_GPa": 2.3, "kinetic_energy_and_motion": "O 99%"}, {"frequency_cm-1": 400, "symmetry": "Ag", "allowed_in": "Raman", "gruneisen_parameter": 1.39, "slope_cm-1_per_GPa": 3.0, "kinetic_energy_and_motion": "O 98%"}, {"frequency_cm-1": 408, "symmetry": "Ag", "allowed_in": "Raman", "gruneisen_parameter": 1.77, "slope_cm-1_per_GPa": 3.9, "kinetic_energy_and_motion": "O 99%; stretches Zr–O"}, {"frequency_cm-1": 412, "symmetry": "B2g", "allowed_in": "Raman", "gruneisen_parameter": 1.8, "slope_cm-1_per_GPa": 4.0, "kinetic_energy_and_motion": "O 92%; stretches Zr–O"}, {"frequency_cm-1": 413, "symmetry": "B1u", "allowed_in": "infrared", "gruneisen_parameter": 1.67, "slope_cm-1_per_GPa": 3.7, "kinetic_energy_and_motion": "O 97%"}, {"frequency_cm-1": 415, "symmetry": "B1g", "allowed_in": "Raman", "gruneisen_parameter": 1.3, "slope_cm-1_per_GPa": 2.9, "kinetic_energy_and_motion": "O 96%"}, {"frequency_cm-1": 445, "symmetry": "B3u", "allowed_in": "infrared", "gruneisen_parameter": 1.21, "slope_cm-1_per_GPa": 2.9, "kinetic_energy_and_motion": "O 98%; stretches Zr–O"}, {"frequency_cm-1": 452, "symmetry": "Au", "allowed_in": "neither Raman nor infrared", "gruneisen_parameter": 1.19, "slope_cm-1_per_GPa": 2.9, "kinetic_energy_and_motion": "O 95%; stretches Zr–O"}, {"frequency_cm-1": 462, "symmetry": "B1u", "allowed_in": "infrared", "gruneisen_parameter": 0.94, "slope_cm-1_per_GPa": 2.4, "kinetic_energy_and_motion": "O 96%"}, {"frequency_cm-1": 469, "symmetry": "B3g", "allowed_in": "Raman", "gruneisen_parameter": 1.17, "slope_cm-1_per_GPa": 3.0, "kinetic_energy_and_motion": "O 84%"}, {"frequency_cm-1": 471, "symmetry": "B2g", "allowed_in": "Raman", "gruneisen_parameter": 1.17, "slope_cm-1_per_GPa": 3.0, "kinetic_energy_and_motion": "O 95%"}, {"frequency_cm-1": 476, "symmetry": "B2u", "allowed_in": "infrared", "gruneisen_parameter": 1.23, "slope_cm-1_per_GPa": 3.2, "kinetic_energy_and_motion": "O 96%; stretches Zr–O"}, {"frequency_cm-1": 479, "symmetry": "Au", "allowed_in": "neither Raman nor infrared", "gruneisen_parameter": 1.55, "slope_cm-1_per_GPa": 4.0, "kinetic_energy_and_motion": "O 99%; stretches Zr–O"}, {"frequency_cm-1": 486, "symmetry": "B1g", "allowed_in": "Raman", "gruneisen_parameter": 1.06, "slope_cm-1_per_GPa": 2.8, "kinetic_energy_and_motion": "O 98%"}, {"frequency_cm-1": 490, "symmetry": "B3u", "allowed_in": "infrared", "gruneisen_parameter": 0.87, "slope_cm-1_per_GPa": 2.3, "kinetic_energy_and_motion": "O 98%"}, {"frequency_cm-1": 500, "symmetry": "B2u", "allowed_in": "infrared", "gruneisen_parameter": 1.12, "slope_cm-1_per_GPa": 3.0, "kinetic_energy_and_motion": "O 100%"}, {"frequency_cm-1": 512, "symmetry": "B3u", "allowed_in": "infrared", "gruneisen_parameter": 1.16, "slope_cm-1_per_GPa": 3.2, "kinetic_energy_and_motion": "O 86%; stretches Zr–O"}, {"frequency_cm-1": 513, "symmetry": "B1u", "allowed_in": "infrared", "gruneisen_parameter": 1.14, "slope_cm-1_per_GPa": 3.2, "kinetic_energy_and_motion": "O 98%"}, {"frequency_cm-1": 515, "symmetry": "B3g", "allowed_in": "Raman", "gruneisen_parameter": 1.09, "slope_cm-1_per_GPa": 3.0, "kinetic_energy_and_motion": "O 97%; stretches Zr–O"}, {"frequency_cm-1": 519, "symmetry": "B2g", "allowed_in": "Raman", "gruneisen_parameter": 1.17, "slope_cm-1_per_GPa": 3.3, "kinetic_energy_and_motion": "O 96%; stretches Zr–O"}, {"frequency_cm-1": 521, "symmetry": "B1g", "allowed_in": "Raman", "gruneisen_parameter": 1.05, "slope_cm-1_per_GPa": 3.0, "kinetic_energy_and_motion": "O 90%; stretches Zr–O"}, {"frequency_cm-1": 523, "symmetry": "Ag", "allowed_in": "Raman", "gruneisen_parameter": 1.22, "slope_cm-1_per_GPa": 3.5, "kinetic_energy_and_motion": "O 100%"}, {"frequency_cm-1": 529, "symmetry": "Au", "allowed_in": "neither Raman nor infrared", "gruneisen_parameter": 1.05, "slope_cm-1_per_GPa": 3.0, "kinetic_energy_and_motion": "O 99%"}, {"frequency_cm-1": 534, "symmetry": "B2g", "allowed_in": "Raman", "gruneisen_parameter": 1.08, "slope_cm-1_per_GPa": 3.1, "kinetic_energy_and_motion": "O 98%; stretches Zr–O"}, {"frequency_cm-1": 552, "symmetry": "Ag", "allowed_in": "Raman", "gruneisen_parameter": 1.11, "slope_cm-1_per_GPa": 3.3, "kinetic_energy_and_motion": "O 99%; stretches Zr–O"}, {"frequency_cm-1": 571, "symmetry": "B3g", "allowed_in": "Raman", "gruneisen_parameter": 1.23, "slope_cm-1_per_GPa": 3.8, "kinetic_energy_and_motion": "O 100%; stretches Zr–O"}, {"frequency_cm-1": 575, "symmetry": "B2g", "allowed_in": "Raman", "gruneisen_parameter": 1.05, "slope_cm-1_per_GPa": 3.3, "kinetic_energy_and_motion": "O 96%"}, {"frequency_cm-1": 598, "symmetry": "B1g", "allowed_in": "Raman", "gruneisen_parameter": 1.24, "slope_cm-1_per_GPa": 4.0, "kinetic_energy_and_motion": "O 95%; stretches Zr–O"}, {"frequency_cm-1": 599, "symmetry": "B3u", "allowed_in": "infrared", "gruneisen_parameter": 1.14, "slope_cm-1_per_GPa": 3.7, "kinetic_energy_and_motion": "O 100%"}, {"frequency_cm-1": 631, "symmetry": "B1u", "allowed_in": "infrared", "gruneisen_parameter": 1.02, "slope_cm-1_per_GPa": 3.5, "kinetic_energy_and_motion": "O 85%; stretches Zr–O"}, {"frequency_cm-1": 637, "symmetry": "B2g", "allowed_in": "Raman", "gruneisen_parameter": 0.88, "slope_cm-1_per_GPa": 3.0, "kinetic_energy_and_motion": "O 96%; stretches Zr–O"}, {"frequency_cm-1": 643, "symmetry": "B3u", "allowed_in": "infrared", "gruneisen_parameter": 0.94, "slope_cm-1_per_GPa": 3.3, "kinetic_energy_and_motion": "O 98%; stretches Zr–O"}, {"frequency_cm-1": 645, "symmetry": "Ag", "allowed_in": "Raman", "gruneisen_parameter": 0.96, "slope_cm-1_per_GPa": 3.4, "kinetic_energy_and_motion": "O 100%; stretches Zr–O"}, {"frequency_cm-1": 659, "symmetry": "B1u", "allowed_in": "infrared", "gruneisen_parameter": 0.94, "slope_cm-1_per_GPa": 3.3, "kinetic_energy_and_motion": "O 100%; stretches Zr–O"}], "bulk_modulus_GPa": 185, "percent_change_of_axes_for_1_percent_of_volume": {"a": 0.36, "b": 0.24, "c": 0.4}}, "structure": {"cell": {"a": 9.63, "b": 6.559, "c": 5.972}, "sites": [["Y", "8d", 0.1747, 0.0015, 0.0176], ["Zr", "4c", 0.0055, 0.25, 0.5611], ["O", "4c", 0.004, 0.25, 0.9421], ["O", "4c", 0.1843, 0.25, 0.3331], ["O", "4c", 0.2926, 0.25, 0.8117], ["O", "8d", 0.0949, 0.5283, 0.6538]], "relaxed_in": "r²SCAN", "starting_structure": "a calculated one from the Alexandria database"}, "ground_state": {"method": "r²SCAN", "program": "dft", "energy_above_hull_meV_per_atom": 30, "magnetic_order": "none"}, "notes_on_the_results": {"notes": ["A separate calculation of its harmonic spectrum, by frozen waves, found no imaginary mode at its own wavevectors."]}, "run_times": {"this_property": ["r²SCAN relaxation in a fixed cell, 6 runs (32 atoms, 96 k-points): from 20 s (2 steps) to 35 s (5 steps) on 16 vCPUs (AMD EPYC), summing to 2.5 min.", "r²SCAN DFPT Γ-point phonons with their ground state, 3 runs (32 atoms, 24 k-points): 57 to 69 s each on 16 vCPUs (AMD EPYC), summing to 3.1 min.", "Together these used 90 vCPU-minutes."]}}